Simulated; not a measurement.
{"formula": "Ca3AuSn3Ge2", "space_group": "P-62m", "property": "Mössbauer parameters", "of": {"nucleus": "197Au"}, "method": {"name": "r²SCAN", "program": "dft", "known_error": "Those of linear gold(I) were 11 to 38% too small, and those of square-planar gold(III) up to 1.9 mm/s off, most of all where the measured one is near zero."}, "notes": ["Spin–orbit coupling is left out, which can move the gradients at and beside Au and Sn. In our tests it moved some heavy elements' by next to nothing, and Bi's in Bi₂Se₃ by over half.", "The line was fitted to shifts from −1.47 to +2.45 mm/s, so one outside that range may be further off."], "values": {"sites": {"Au": {"isomer_shift_mm_per_s": null, "quadrupole_splitting_mm_per_s": -0.64, "Vzz_1e21_V_per_m2": -6.02, "asymmetry": 0, "Vzz_axis": "along c"}}}, "structure": {"cell": {"a": 7.598, "c": 4.433}, "sites": [["Ca", "3f", 0.4054, 0, 0], ["Au", "1a", 0, 0, 0], ["Sn", "3g", 0.7467, 0, 0.5], ["Ge", "2d", "1/3", "2/3", 0.5]], "relaxed_in": "r²SCAN", "starting_structure": "a calculated one from the Alexandria database"}, "ground_state": {"method": "r²SCAN", "program": "dft", "energy_above_hull_meV_per_atom": 69, "magnetic_order": "none"}, "notes_on_the_results": {"notes": ["The parameters are for atoms at rest. Velocities are for the γ ray of 77.3 keV. The splitting has the sign of eQVzz, for the ground level's tabulated quadrupole moment Q of +547 mb (Stone, IAEA, INDC(NDS)-0833, 2021).", "At Au the isomer shift comes out as +2.70 mm/s.", "By Löwdin's projections in the DFT code, Au's d orbitals hold 9.63 electrons, and dxy + dx²−y² − (dxz + dyz)/2 − dz² is +0.04, with z along the axis of Vzz. These counts move charge from anions to cations, so they compare only between sites with like neighbours, and to about 0.03 electron. A positive imbalance makes Vzz more positive, but uneven p orbitals, which aren't counted, often outweigh it.", "The isomer shift is against a source in Pt, from the density at the nucleus by a straight line that is fitted to the measured shifts of 12 sites. It misses those by nearly a fifth of their range, so the shift isn't given as a value."]}, "run_times": {"this_property": ["r²SCAN single point with electric field gradients (9 atoms, 2,299 k-points): 60 s on 4 vCPUs (Intel Xeon).", "r²SCAN single point with electric field gradients on a coarser k-mesh as a check (9 atoms, 1,134 k-points): 83 s on 4 vCPUs (Intel Xeon).", "r²SCAN single point (9 atoms, 539 k-points): 35 s on 4 vCPUs (AMD EPYC).", "Together these used 12 vCPU-minutes."]}}